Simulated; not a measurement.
{"formula": "CaBi2NiO6", "space_group": "P2_1/c", "property": "magnetic ground state among collinear orders", "method": {"name": "r²SCAN+U (U = 2.4 eV on Ni)", "program": "dft", "known_error": "On oxides and halides with a U in our tests, it told rightly whether a magnet has a net moment or is an antiferromagnet in 158 of 184, missed measured ordered moments by 0.3 μB on average, and gave an order to 10 of 11 that really have none. Its competing phases and elements may have used any of our builds. Put on one zero, their energies agreed within 0.13 meV per atom in nine of ten, but about one magnetic run in fifty ended in another state."}, "notes": ["The values leave out spin–orbit coupling.", "In a compound of low-spin Fe, Co or Ni without moments, the gap in r²SCAN+U can be too wide as well as too narrow."], "caution": "Some of these results are doubtful; see the notes after them.", "values": {"magnetic_order": "none", "kind_of_order_is_decided_in_this_method": false, "net_moment_μB_per_formula_unit": 0.0}, "structure": {"cell": {"a": 5.279, "b": 6.143, "c": 9.618, "beta": 123.52}, "sites": [["Ca", "2a", 0, 0, 0], ["Bi", "4e", 0.2081, 0.0677, 0.7208], ["Ni", "2d", 0.5, 0, 0.5], ["O", "4e", 0.1804, 0.16, 0.4842], ["O", "4e", 0.2409, 0.7535, 0.428], ["O", "4e", 0.3653, 0.0644, 0.2777]], "relaxed_in": "r²SCAN+U (U = 2.4 eV on Ni)", "starting_structure": "a calculated one from the Open Quantum Materials Database"}, "ground_state": {"method": "r²SCAN+U", "program": "dft", "energy_above_hull_meV_per_atom": 106}, "notes_on_the_results": {"notes": ["A second start reached a lower form with another magnetic state, so the kind of order isn't decided.", "Started from a learned potential's guess instead, DFT relaxes the crystal into another form, with space group P2_1/c and 13.22 Å³ per atom, which is 4 meV per atom lower. That form is antiferromagnetic, with moments of up to 1.67 μB within atomic spheres.", "No moments survive from a start with parallel spins."]}}